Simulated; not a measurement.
{"fragment": "Ru(CH3C(CH2)C(CH2)CH2)(CO)3", "formula": "RuC9H9O3", "face": "Ru(10-15)", "about": "Part of a network of reactions for the thermal atomic layer deposition of Ru on itself. The slab was cut from the crystal at rev-vdW-DF2's lattice (a = 2.711, c = 4.276 Å), and is 7.2 Å thick, with its lowest 50% of atoms held. It has narrow (0001) terraces, between steps of both close-packed sorts. In rev-vdW-DF2's tests of this slab with Cl, CO and an adatom, a finer k-mesh than the energies' moved an energy of adsorption by up to 0.01 eV (0.6%), a wider cell (where the site was the same) by 0.01 eV (0.6%), and more held layers by 0.13 eV (7.0%), where the percentages are of those energies' mean size.", "method": "Plane-wave PAW DFT. rev-vdW-DF2 made the structures and vibrations, from starts that learned potentials proposed, and r²SCAN+rVV10, optB88-vdW and RPBE are single points on those structures. optB88-vdW is close kin to rev-vdW-DF2, so their agreement shows little, and RPBE has no dispersion, so it binds large fragments too weakly. A star marks what is adsorbed. Each fragment is alone in its cell on a clean face, where a film that grows is crowded and rough. Energies are electronic, with no zero-point energy unless they say so. The slab is Ru100, with its lowest 50 atoms held, in a cell of 1.69 nm² by 25 Å, with a dipole correction. Its k-mesh is 2×2 shifted for structures and 2×2 shifted for energies, which are extrapolated from a Gaussian smearing of 0.2 eV. Each energy had a search for lower electronic states. rev-vdW-DF2's also tested for a magnet, and the other methods have spin only where it found one. Free molecules and solids were relaxed in rev-vdW-DF2 too, in cells and meshes of their own, and each method has one cutoff for them and the slab. Atoms count as bonded within 1.22 times the sum of their covalent radii plus 0.1 Å, and hollows of different stacking aren't told apart. Wavenumbers are with the slab held still, so by the reduced mass the stretch of a bond to one of its atoms is too low, by up to about half where that atom is much the lighter.", "search": "The learned potential PET-MAD relaxed 112 starts, which were made by docking it at random sites. It then tried 96 changes to the lowest. Another learned potential relaxed 144 more starts. DFT relaxed 4 of the proposed structures.", "known_errors": ["Against 9 binding energies of H, O and small molecules on Ru, Rh and Ir, derived from measurements, the mean absolute error was 0.33 eV (29% of the mean size) in rev-vdW-DF2, 0.49 (43%) in r²SCAN+rVV10, 0.33 (29%) in optB88-vdW and 0.29 (25%) in RPBE. In rev-vdW-DF2, all of them were too strong. RPBE's error is mostly that of NH₃ and two alkanes, which it binds too weakly or not at all. In rev-vdW-DF2, 7 differences between them of over 0.2 eV (0.61 on average) were 25% off, and 100% had the right sign. So rev-vdW-DF2 missed our pass mark (0.2 eV and 25%, with differences under 50% off and 85% right in sign). Trends between faces are barely tested. No measured case had a halogen, a precursor or a large ligand, or was on Mo or a compound.", "In all 26 whole reactions that were checked against tabulated enthalpies (of metal halides, carbonyls and RuO₄), all four methods put the way from the gaseous precursor to the film too far uphill, by a mean 1.6 to 1.9 eV a molecule (47% to 57% of the mean size). Their spread doesn't show this error, and how it's shared among the steps is unknown.", "A random 75 early fragments were searched again, about three times as hard and from another seed. In rev-vdW-DF2 that found a state over 0.1 eV lower (3% of a mean formation energy) in 6 of them, by at most 0.8 eV. The larger ones among them had had about 50 to 65 starts on PET-MAD, where later ones have 112."], "first_starts_that_became_something_else_on_PET-MAD": {"Ru(CH3C(CH2)C(CH2)CH2)(CO)2* + CO*": 35, "Ru(CH3C(CH2)C(CH2)CH2)(CO)* + 2 CO*": 4, "Ru(CH3C(CH2)C(CH)CH2)(CO)3* + H*": 2, "Ru(CH3C(CH2)C(C)CH2)(CO)3* + 2 H*": 2, "others": 4}, "formation_energy_eV": {"reaction": "Ru(solid) + 9 CH4(g) + 3 H2O(g) → Ru(CH3C(CH2)C(CH2)CH2)(CO)3* + 16.5 H2(g)", "rev-vdW-DF2": 6.77, "r²SCAN+rVV10": 7.53, "optB88-vdW": 6.74, "RPBE": 11.03, "range": "4.29 eV, 54% of their mean size (0.79 eV without RPBE)", "signs": "agree"}, "in_rev-vdW-DF2": {"bonded": "Ru to 5 Ru; C to 1 Ru (×2); C to 2 Ru (×3); O to 1 Ru (×2)", "bonds_to_the_slab_Å": {"Ru1–Ru(s)": [2.67, 2.67, 2.72, 2.83, 2.84], "C6–Ru(s)": [2.17], "C9–Ru(s)": [2.15], "C10–Ru(s)": [2.24, 2.45], "C19–Ru(s)": [2.07, 2.18], "O20–Ru(s)": [2.35], "C21–Ru(s)": [2.05, 2.22], "O22–Ru(s)": [2.35]}, "own_bonds_Å": {"Ru1–C2": 2.21, "C2–C5": 1.45, "C5–C6": 1.45, "C5–C9": 1.47, "C9–C10": 1.46, "C9–C13": 1.51, "Ru1–C17": 1.89, "C17–O18": 1.17, "Ru1–C19": 2.09, "C19–O20": 1.26, "Ru1–C21": 2.11, "C21–O22": 1.25}, "bader_charge_e": -1.51, "bader_charges_e": {"Ru1": 0.55, "C2": -0.12, "C5": -0.05, "C6": -0.16, "C9": -0.08, "C10": -0.26, "C13": 0.03, "C17": 0.83, "O18": -1.13, "C19": 0.41, "O20": -1.09, "C21": 0.45, "O22": -1.09}, "work_function_eV": {"clean": 4.87, "with_it": 4.65}, "d_band_centre_of_the_bonded_atoms_when_clean_eV": -1.43, "largest_move_of_a_slab_atom_Å": 0.11, "wavenumbers_cm-1": "46 79 81 102 115 123 127 152 155 174 186 195 209 237 258 308 315 329 333 353 366 390 392 404 424 438 459 475 487 500 507 620 690 701 720 758 895 911 956 976 986 1000 1015 1023 1160 1203 1272 1323 1328 1345 1359 1374 1417 1433 1434 1456 1881 2673 2876 2912 2964 3000 3027 3044 3071 3106", "structure_Å": "Ru1 0.00 0.00 0.82; C2 0.90 0.42 2.79; H3 1.09 -0.53 3.29; H4 0.21 1.06 3.34; C5 2.07 1.06 2.22; C6 3.26 0.28 1.95; H7 3.28 -0.69 2.47; H8 4.21 0.80 2.00; C9 2.06 2.52 1.98; C10 3.09 3.12 1.16; H11 3.25 4.21 1.32; H12 4.10 2.62 1.12; C13 1.30 3.43 2.92; H14 0.27 3.11 3.09; H15 1.82 3.47 3.89; H16 1.27 4.45 2.51; C17 -1.38 -0.77 1.85; O18 -2.08 -1.16 2.70; C19 -0.56 2.00 0.58; O20 -1.14 2.99 1.08; C21 1.41 -1.56 0.61; O22 1.94 -2.54 1.17; Ru(s) -0.66 1.23 -1.46; Ru(s) 0.67 -1.24 -1.46; Ru(s) -1.99 -1.08 -0.69; Ru(s) 1.39 2.32 -0.06; Ru(s) 2.68 -0.12 -0.11; Ru(s) 3.94 2.14 -0.92; Ru(s) 0.01 4.67 -0.11; Ru(s) 3.92 -2.52 -0.11"}, "doubts": ["Some of these results are doubtful; see the notes after them."], "notes_on_the_results": {"doubts": ["In DFT 3 of its 4 starts didn't stay whole, and the lowest of those became Ru(CH3C(CH2)C(CH2)CH2)(CO)2* + CO*, so this minimum may be a high and short-lived one, whose energy is no guide to how strongly the face binds it."]}, "run_times": ["a search for a fragment's poses with the learned potential PET-MAD (122 atoms): 1,413 s on 16 vCPUs (Intel Xeon).", "relaxations with a learned potential, and not DFT (122 atoms): 64 s on one shared H100.", "rev-vdW-DF2 relaxation of a slab, 5 runs (100 to 122 atoms): 60 to 1,322 s each on 16 vCPUs (AMD EPYC, Intel Xeon).", "rev-vdW-DF2 single point on a slab, with a search for lower electronic states, 3 runs (100 to 122 atoms): 44 to 816 s each on 16 vCPUs (AMD EPYC).", "r²SCAN+rVV10 single point on a slab, with a search for lower electronic states, 2 runs (100 to 122 atoms): 226 to 524 s each on 16 vCPUs (AMD EPYC, Intel Xeon).", "optB88-vdW single point on a slab, with a search for lower electronic states, 2 runs (100 to 122 atoms): 54 to 247 s each on 16 vCPUs (AMD EPYC, Intel Xeon).", "RPBE single point on a slab, with a search for lower electronic states, 2 runs (100 to 122 atoms): 59 to 69 s each on 16 vCPUs (AMD EPYC, Intel Xeon).", "rev-vdW-DF2 force constants of an adsorbate by finite differences in the DFT code, 4 runs (122 atoms): 1,352 to 2,933 s each on 16 vCPUs (AMD EPYC, Intel Xeon)."]}